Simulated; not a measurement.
{"formula": "Tl2TeOF4", "space_group": "Cmcm", "property": "effective masses", "method": {"name": "r²SCAN+rVV10 without spin–orbit coupling or phonons, as the bare bands' conductivity masses, averaged over each edge's carriers at 300 K", "program": "The DFT code and BoltzTraP2 26.3.1", "known_error": "Without spin–orbit coupling, masses in compounds of Tl, Pb, Bi, Po or At can be far off, and in our tests on two lead chalcogenides were about four times the measured ones or more."}, "notes": ["The layers lie in the ac plane.", "A carrier's mass is the harmonic mean over directions.", "The distance to the next band is the least at one k-point, among the states within 0.1 eV of the edge.", "Spin–orbit coupling on its heavy atoms can change the masses markedly.", "Coordinates of k are in the reciprocal axes of the conventional cell.", "The remaining notes are on the crystal's structure and ground state.", "The gap of a halide in r²SCAN+rVV10 is typically 25 to 35% too narrow, by our tests.", "With spin–orbit coupling a gap in r²SCAN+rVV10 is usually too narrow, so it needn't be nearer the real one than the gap without."], "caution": "Some of these results are doubtful; see the notes after them.", "structure": {"cell": {"a": 6.732, "b": 13.247, "c": 6.534}, "sites": [["Tl", "4c", 0, 0.0685, 0.25], ["Tl", "4c", 0, 0.7513, 0.25], ["Te", "4c", 0, 0.3934, 0.25], ["O", "4c", 0, 0.2567, 0.25], ["F", "16h", 0.2158, 0.3858, 0.025]], "relaxed_in": "r²SCAN+rVV10", "starting_structure": "a calculated one, made by putting other elements into a structure from the Materials Project or the Crystallography Open Database and relaxing it with the learned potential PET-OMat"}, "values": {"electron_mass_mₑ": 0.57, "electron_masses_by_direction_mₑ": {"along c": 0.33, "along a": 0.6, "along b": 1.8}, "electron_mass_within_layers_mₑ": 0.42, "electron_density_of_states_mass_mₑ": 0.68, "effective_density_of_conduction_states_at_300_K_per_cm3": 1.4e+19, "conduction_bottom_at": "zone-boundary point k = (0, 1, 0)", "distance_to_the_next_conduction_band_eV": 0.16, "hole_mass_mₑ": 1.6, "hole_masses_by_direction_mₑ": {"along c": 0.85, "along a": 1.6, "along b": 24}, "hole_mass_within_layers_mₑ": 1.1, "hole_density_of_states_mass_mₑ": 2.9, "effective_density_of_valence_states_at_300_K_per_cm3": 1.2e+20, "valence_top_at": "near k = (0, 0.47, 0)", "distance_to_the_next_valence_band_eV": 0.18}, "ground_state": {"method": "r²SCAN+rVV10", "program": "dft", "energy_above_hull_meV_per_atom": 12, "magnetic_order": "none"}, "notes_on_the_results": {"notes": ["HSE06 puts the valence top at Γ, so the holes' masses may differ from these."]}, "run_times": {"this_property": ["r²SCAN+rVV10 single point with band energies, 6 runs (16 atoms, 36 k-points): from 8 s (bands at 118 k-points) to 41 s (bands at 320 k-points) on 16 vCPUs, summing to 1.7 min.", "r²SCAN+rVV10 single point with band energies (16 atoms, 36 k-points, bands at 1 k-point): 10 s on 4 vCPUs (Intel Xeon).", "BoltzTraP2, band interpolation and Boltzmann transport (16 atoms, 4 bands, 550 irreducible k-points): 16 s on 4 vCPUs (AMD EPYC).", "Together these used 28 vCPU-minutes."]}}